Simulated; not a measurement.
{"formula": "Ba7Ca2Mn5O20", "space_group": "R-3m", "property": "electronic permittivity and Born charges", "method": {"name": "HSE06 perturbation theory, with the ions held, on the structure from r²SCAN+U (U = 1.7 eV on Mn), in its magnetic order and averaged over that order's domains", "program": "dft", "known_error": "In our tests of HSE06 on 15 magnetic insulators, beside four in which it gave no value or didn't finish, the electronic permittivity was typically 6% from the measured one, and no crystal's mean error was much over 10%, except in two compounds of Eu, whose values were 20 and 51% too high."}, "notes": ["The indices and the reflectance, at normal incidence, hold well below the gap and above the vibrations, and the polarisability is by Clausius and Mossotti's relation. A single permittivity is a mean over directions, and the single index and the reflectance follow from the mean electronic permittivity. The principal indices are listed lowest first, and the birefringence is their spread.", "Tensors have x along a and y in the plane of a and b, and a Born tensor is that of the atom at its site's listed position, with a row for each direction of the field. An element's sites are numbered in the structure's order.", "The structure's stability wasn't tested in HSE06.", "The remaining notes are on the crystal's structure and ground state.", "In our tests on oxides, the gap in r²SCAN with a U missed measured ones by 0.5 eV on average, and was about as often too wide as too narrow.", "r²SCAN+U can choose the wrong magnetic order, or give one to a crystal that really has none."], "values": {"electronic_permittivity": 4.06, "refractive_index": 2.01, "principal_refractive_indices": [1.976, 1.976, 2.087], "birefringence": 0.111, "reflectance_below_the_gap": 0.113, "electronic_polarisability_Å3_per_formula_unit": 60.6, "electronic_permittivity_tensor": [[3.91, 0, 0], [0, 3.91, 0], [0, 0, 4.36]], "born_charges_e": [{"site": "Ba1", "mean": 2.86, "tensor": [[2.93, 0, 0], [0, 2.93, 0], [0, 0, 2.72]]}, {"site": "Ba2", "mean": 2.71, "tensor": [[3.09, 0, 0], [0, 3.09, 0], [0, 0, 1.96]]}, {"site": "Ba3", "mean": 2.82, "tensor": [[3.13, 0, 0], [0, 3.13, 0], [0, 0, 2.2]]}, {"site": "Ba4", "mean": 2.92, "tensor": [[2.3, 0, 0], [0, 2.3, 0], [0, 0, 4.14]]}, {"site": "Ca", "mean": 3.1, "tensor": [[3.08, 0, 0], [0, 3.08, 0], [0, 0, 3.15]]}, {"site": "Mn1", "mean": 3.21, "tensor": [[2.42, 0, 0], [0, 2.42, 0], [0, 0, 4.79]]}, {"site": "Mn2", "mean": 3.53, "tensor": [[3.32, 0, 0], [0, 3.32, 0], [0, 0, 3.95]]}, {"site": "Mn3", "mean": 3.47, "tensor": [[3.0, 0, 0], [0, 3.0, 0], [0, 0, 4.39]]}, {"site": "O1", "mean": -1.86, "tensor": [[-0.99, 0, 0], [0, -0.99, 0], [0, 0, -3.61]]}, {"site": "O2", "mean": -2.12, "tensor": [[-2.36, 0.59, 0.14], [0.59, -1.68, -0.08], [0.17, -0.1, -2.33]]}, {"site": "O3", "mean": -2.37, "tensor": [[-2.63, 0.58, -0.69], [0.58, -1.96, 0.4], [-0.7, 0.4, -2.51]]}, {"site": "O4", "mean": -2.08, "tensor": [[-2.62, 0.69, -0.54], [0.69, -1.82, 0.31], [-0.65, 0.38, -1.8]]}]}, "structure": {"cell": {"a": 5.821, "c": 51.426}, "sites": [["Ba", "3a", 0, 0, 0], ["Ba", "6c", 0, 0, 0.1457], ["Ba", "6c", 0, 0, 0.2269], ["Ba", "6c", 0, 0, 0.3882], ["Ca", "6c", 0, 0, 0.0745], ["Mn", "3b", 0, 0, 0.5], ["Mn", "6c", 0, 0, 0.3029], ["Mn", "6c", 0, 0, 0.4509], ["O", "6c", 0, 0, 0.3351], ["O", "18h", 0.1465, 0.8535, 0.4767], ["O", "18h", 0.1528, 0.8472, 0.5691], ["O", "18h", 0.1578, 0.8422, 0.7089]], "relaxed_in": "r²SCAN+U (U = 1.7 eV on Mn)", "starting_structure": "a calculated one from the Materials Project"}, "ground_state": {"method": "r²SCAN+U", "program": "dft", "energy_above_hull_meV_per_atom": 0, "magnetic_order": "antiferromagnetic"}, "run_times": {"this_property": ["HSE06 single point (68 atoms, 6 k-points, spin-polarised): 40 min on 16 vCPUs (AMD EPYC).", "HSE06 DFPT permittivity and Born charges with their ground state (68 atoms, 6 k-points, spin-polarised): 3.6 h on 32 vCPUs (AMD EPYC).", "Together these used 126 vCPU-hours."]}}